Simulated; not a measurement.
{"formula": "Y2CoP", "space_group": "Amm2", "property": "magnetic ground state among collinear orders", "method": {"name": "r²SCAN", "program": "dft", "known_error": "On metals of V to Ni other than oxides and halides in our tests, it told rightly whether a magnet has a net moment or is an antiferromagnet in 82 of 96, made strong magnets' net moments 14% too large on average, and gave moments to 13 of 22 that have no magnetic order. Its competing phases and elements may have used any of our builds. Put on one zero, their energies agreed within 0.13 meV per atom in nine of ten, but about one magnetic run in fifty ended in another state."}, "notes": ["The moments are spins alone, and a site's is that within a sphere whose radius is about 0.4 of its atom's shortest bond.", "A label such as Y2 counts that element's sites, in the structure's order.", "r²SCAN puts the magnetic metals Cr, Fe and Co too low in energy beside many of their compounds, so one that has been made can seem unstable, most of all where that element is among its competing phases.", "Plain r²SCAN's moments in the antiferromagnetic metals that we tested were about right where the measured ones are large, but 1 to 2 μB too high where those are about 2 μB or less. Plain r²SCAN also gives moments, small or large, to many metals that have no magnetic order."], "caution": "Some of these results are doubtful; see the notes after them.", "values": {"magnetic_order": "antiferromagnetic", "kind_of_order_is_decided_in_this_method": true, "net_moment_μB_per_formula_unit": 0.0, "site_moments_μB": {"Y2": [0.16, -0.16], "Co": [1.45, -1.45]}, "list_of_orders": [{"order": "the ground state's order (spins opposed in none of the Co–Co pairs at 3.90 Å, none at 3.98 Å and all at 5.64 Å)", "energy_meV_per_magnetic_atom": -10.1}, {"order": "spins opposed in none of the Co–Co pairs at 3.90 Å, none at 3.98 Å and half at 5.64 Å", "energy_meV_per_magnetic_atom": -5.5}, {"order": "parallel spins", "energy_meV_per_magnetic_atom": 0}, {"order": "spins opposed in none of the Co–Co pairs at 3.90 Å, all at 3.98 Å and all at 5.64 Å", "energy_meV_per_magnetic_atom": 39}, {"order": "spins opposed in all of the Co–Co pairs at 3.90 Å, none at 3.98 Å and half at 5.64 Å", "energy_meV_per_magnetic_atom": 55}]}, "structure": {"cell": {"a": 3.985, "b": 3.898, "c": 10.584}, "sites": [["Y", "2a", 0, 0, 0], ["Y", "2b", 0.5, 0, 0.2785], ["Co", "2a", 0, 0, 0.7111], ["P", "2b", 0.5, 0, 0.5698]], "relaxed_in": "r²SCAN", "starting_structure": "a calculated one from the Alexandria database"}, "ground_state": {"method": "r²SCAN", "program": "dft", "energy_above_hull_meV_per_atom": 77}, "notes_on_the_results": {"notes": ["By their coarse meshes of k-points, the list's energies can be several meV off.", "Spins are parallel out to 5.57 Å, and opposed in all of the Co–Co pairs at 5.64 Å and in all at 6.91 Å. The spins form alternating (001) layers, 5.3 Å apart.", "This is the lowest state found from eight collinear starts. The list's distances and energies, per Co, are from rougher runs with fewer k-points, on the structure relaxed from parallel spins. With the full k-points, and relaxed only where that promised a gain, this state lies 12.5 meV per Co below parallel spins. Relaxing this order promised next to no gain, so its structure is the one to which the parallel start relaxed. The list leaves out further states, from +51 up."]}}